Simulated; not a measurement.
{"formula": "K2AuU2Se6", "space_group": "C2/m", "property": "altermagnetism and spin splitting", "method": {"name": "r²SCAN+rVV10", "program": "dft", "known_error": "Its classing of a given order agreed with a second analysis for all 137 antiferromagnets in our tests, so it is as sure as the calculated order and structure."}, "notes": ["These values belong to the calculated collinear order, which may well not be the real one, and another order would have others.", "The values leave out spin–orbit coupling.", "The remaining notes are on the crystal's structure and ground state.", "A partly filled 5f shell has several states in r²SCAN, and a calculation can end in one that is up to 0.1 eV per atom above the lowest, with another gap and another ranking of the magnetic orders.", "The moments on uranium are the spins alone, without the orbital moment, which opposes the spin and is usually as large or larger. The real moments on uranium, and their order, may be quite different, or they may vanish.", "r²SCAN puts the filled 5f levels of uranium too high and the empty ones too low, so the real gap may be much wider than r²SCAN's.", "r²SCAN+rVV10 can choose the wrong magnetic order, or give one to a crystal that really has none."], "caution": "The crystal's structure or ground state is in some doubt; see the notes after the results.", "values": {"is_altermagnet": false, "largest_spin_moment_within_a_sphere_μB": 1.71}, "structure": {"cell": {"a": 6.777, "b": 13.271, "c": 7.946, "beta": 104.59}, "sites": [["K", "4g", 0, 0.1463, 0], ["Au", "2c", 0, 0, 0.5], ["U", "4h", 0, 0.3382, 0.5], ["Se", "4i", 0.2557, 0, 0.3183], ["Se", "8j", 0.2485, 0.1938, 0.7135]], "relaxed_in": "r²SCAN+rVV10", "starting_structure": "a calculated one from the Alexandria database"}, "ground_state": {"method": "r²SCAN+rVV10", "program": "dft", "energy_above_hull_meV_per_atom": 97, "magnetic_order": "antiferromagnetic"}, "notes_on_the_results": {"notes": ["In the calculated order, spins are opposed in half of the U–U pairs at 4.12 Å and in none at 4.29 Å. The real crystal's pattern can be another.", "It isn't an altermagnet, since a translation takes one spin's atoms to the other's, which makes the two spins' bands the same at every k-point. None of the orders that were searched is one.", "The remaining notes are on the crystal's structure and ground state.", "The ground state's band edges weren't searched for again with spin–orbit coupling, so its gap with that may be too wide."]}}